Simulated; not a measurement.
{"fragment": "CNH", "formula": "CHN", "face": "hexagonal MoSi₂(10-11)", "about": "Part of a network of reactions for the thermal atomic layer deposition of MoSi2 on itself. The slab was cut from the crystal at rev-vdW-DF2's lattice (a = 4.612, c = 6.600 Å), and is 6.8 Å thick, with its lowest 45% of atoms held and Si outermost. In rev-vdW-DF2 it had the lowest surface energy, by only 0.7%, of 24 endings of 6 low-index faces that aren't polar, each in its smallest cell, at chemical potentials midway between those of the film's equilibria with its two neighbouring solids. In rev-vdW-DF2's tests of this slab with Cl, CO and an adatom, a finer k-mesh than the energies' moved an energy of adsorption by up to 0.02 eV (1.5%), a wider cell (where the site was the same) by 0.02 eV (1.3%), and more held layers by 0.03 eV (2.0%), where the percentages are of those energies' mean size. The solid MoSi2 of a cycle's reactions is the usual form, against which this one's static energy is +0.028 eV an atom in rev-vdW-DF2. The film is taken to be this form of the crystal, though it may grow in another, or be amorphous.", "method": "Plane-wave PAW DFT. rev-vdW-DF2 made the structures and vibrations, from starts that learned potentials proposed, and r²SCAN+rVV10, optB88-vdW and RPBE are single points on those structures. optB88-vdW is close kin to rev-vdW-DF2, so their agreement shows little, and RPBE has no dispersion, so it binds large fragments too weakly. A star marks what is adsorbed. Each fragment is alone in its cell on a clean face, where a film that grows is crowded and rough. Energies are electronic, with no zero-point energy unless they say so. The slab is Mo18Si42, with its lowest 27 atoms held, in a cell of 1.07 nm² by 22.5 Å, with a dipole correction. Its k-mesh is 2×2 shifted for structures and 3×3 for energies, which are extrapolated from a Gaussian smearing of 0.2 eV. Each energy had a search for lower electronic states. rev-vdW-DF2's also tested for a magnet, and the other methods have spin only where it found one. Free molecules and solids were relaxed in rev-vdW-DF2 too, in cells and meshes of their own, and each method has one cutoff for them and the slab. Atoms count as bonded within 1.22 times the sum of their covalent radii plus 0.1 Å, and hollows of different stacking aren't told apart. Wavenumbers are with the slab held still, so by the reduced mass the stretch of a bond to one of its atoms is too low, by up to about half where that atom is much the lighter.", "search": "The learned potential PET-MAD relaxed 40 starts, which were made by docking it at random sites. It then tried 16 changes to the lowest. Another learned potential relaxed 96 more starts. DFT relaxed 2 of the proposed structures.", "known_errors": ["Against 9 binding energies of H, O and small molecules on Ru, Rh and Ir, derived from measurements, the mean absolute error was 0.33 eV (29% of the mean size) in rev-vdW-DF2, 0.49 (43%) in r²SCAN+rVV10, 0.33 (29%) in optB88-vdW and 0.29 (25%) in RPBE. In rev-vdW-DF2, all of them were too strong. RPBE's error is mostly that of NH₃ and two alkanes, which it binds too weakly or not at all. In rev-vdW-DF2, 7 differences between them of over 0.2 eV (0.61 on average) were 25% off, and 100% had the right sign. So rev-vdW-DF2 missed our pass mark (0.2 eV and 25%, with differences under 50% off and 85% right in sign). Trends between faces are barely tested. No measured case had a halogen, a precursor or a large ligand, or was on Mo or a compound.", "A random 75 early fragments were searched again, about three times as hard and from another seed. In rev-vdW-DF2 that found a state over 0.1 eV lower (3% of a mean formation energy) in 6 of them, by at most 0.8 eV. The larger ones among them had had about 50 to 65 starts on PET-MAD, where later ones have 112."], "formation_energy_eV": {"reaction": "CH4(g) + NH3(g) → CNH* + 3 H2(g)", "rev-vdW-DF2": 1.48, "r²SCAN+rVV10": 1.63, "optB88-vdW": 1.47, "RPBE": 2.37, "range": "0.90 eV, 52% of their mean size (0.16 eV without RPBE)", "signs": "agree"}, "in_rev-vdW-DF2": {"bonded": "C to 1 Mo and 2 Si; N to 1 Mo and 1 Si", "bonds_to_the_slab_Å": {"C1–Si(s)": [1.84, 1.89], "C1–Mo(s)": [2.23], "N2–Si(s)": [1.82], "N2–Mo(s)": [2.27]}, "own_bonds_Å": {"C1–N2": 1.4, "N2–H3": 1.03}, "bader_charge_e": -2.15, "bader_charges_e": {"C1": -1.11, "N2": -1.44, "H3": 0.4}, "work_function_eV": {"clean": 5.07, "with_it": 4.81}, "d_band_centre_of_the_bonded_atoms_when_clean_eV": -0.28, "largest_move_of_a_slab_atom_Å": 0.46, "wavenumbers_cm-1": "322 460 482 540 664 726 1165 1252 3306", "poses_and_their_eV_above_it_on_the_structures_mesh": [["C to 1 Mo and 2 Si; N to 1 Mo and 1 Si", 0.0], ["C to 1 Mo and 2 Si; N to 2 Si", 0.54]], "structure_Å": "C1 0.00 0.00 0.12; N2 -1.28 0.53 0.34; H3 -1.36 1.31 1.01; Mo(s) -0.50 1.21 -1.68; Si(s) 0.48 -1.31 -1.08; Si(s) 1.59 1.03 0.17; Si(s) -2.72 -0.11 -0.58"}, "run_times": ["a search for a fragment's poses with the learned potential PET-MAD (63 atoms): 188 s on 16 vCPUs (Intel Xeon).", "relaxations with a learned potential, and not DFT (63 atoms): 12 s on one shared H100.", "rev-vdW-DF2 relaxation of a slab, 3 runs (60 to 63 atoms): 35 to 67 s each on 16 vCPUs (AMD EPYC, Intel Xeon).", "rev-vdW-DF2 single point on a slab, with a search for lower electronic states, 3 runs (60 to 63 atoms): 17 to 202 s each on 16 vCPUs (AMD EPYC).", "r²SCAN+rVV10 single point on a slab, with a search for lower electronic states, 2 runs (60 to 63 atoms): 61 to 68 s each on 16 vCPUs (AMD EPYC).", "optB88-vdW single point on a slab, with a search for lower electronic states, 2 runs (60 to 63 atoms): 29 to 101 s each on 16 vCPUs (AMD EPYC, Intel Xeon).", "RPBE single point on a slab, with a search for lower electronic states, 2 runs (60 to 63 atoms): 32 to 34 s each on 16 vCPUs (Intel Xeon).", "rev-vdW-DF2 force constants of an adsorbate by finite differences in the DFT code (63 atoms): 152 s on 16 vCPUs (AMD EPYC)."]}